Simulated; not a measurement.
{"formula": "Lu2Ti4O11", "space_group": "C2/c", "property": "point defect", "of": {"defect": "interstitial O"}, "method": {"name": "HSE06 supercell at one k-point, with the atoms held where r²SCAN left them after a search in PBEsol, and corrected for its size", "program": "VASP 6.6.1, with our DFT code for the band gap and the permittivities, and pydefect 0.10.1 for the correction"}, "notes": ["Charges from +4 to −2 were calculated, in a supercell of 102 atoms whose images lie 10.0 Å apart. There, at one mean-value k-point, away from Γ, VASP relaxed 25 defect structures with PBEsol, and then, with r²SCAN, the best at each charge that the defect held. A relaxation stops, often at its first step in the second functional, once it is predicted to gain under 4 meV more in the first or 8 meV in the second, and that gain is counted. One that runs out of steps may have up to 50 meV left. The size correction (after Kumagai and Oba) uses a static permittivity of 18 to 47 by axis.", "Only its likeliest places were calculated, so a lower one may have been missed. Only the nearest neighbours are listed, so longer bonds may be left out.", "In such a compound of Ti, HSE06's gap may be too wide as well as too narrow, and the levels' depths err with it.", "The remaining notes are on the crystal's structure and ground state.", "In a wide-gap oxide of Ti, V, Nb, Ta, Mo or W, the gap in r²SCAN is typically 0 to 15% below the measured edge of absorption, by our tests."], "caution": "Some of these results are doubtful; see the notes after them.", "values": {"host_band_gap_eV": 4.81, "stable_charges": [4, 2, 0, -2], "further_charges_may_be_stable": true, "transition_levels": [{"charges": "+4/+2", "above_valence_band_eV": 1.03, "below_conduction_band_eV": 3.78}, {"charges": "+2/0", "above_valence_band_eV": 1.13, "below_conduction_band_eV": 3.68}, {"charges": "0/-2", "above_valence_band_eV": 2.87, "below_conduction_band_eV": 1.94}]}, "structure": {"cell": {"a": 13.235, "b": 4.991, "c": 12.79, "beta": 111.08}, "sites": [["Lu", "8f", 0.1883, -0.0021, 0.1156], ["Ti", "8f", 0.0319, 0.4815, 0.4031], ["Ti", "8f", 0.1118, 0.0161, 0.8236], ["O", "4e", 0, 0.6819, 0.25], ["O", "8f", 0.0427, 0.1607, 0.1681], ["O", "8f", 0.0763, 0.3504, 0.5551], ["O", "8f", 0.1275, 0.2024, 0.9545], ["O", "8f", 0.1641, 0.3103, 0.39], ["O", "8f", 0.2202, 0.1539, 0.7885]], "relaxed_in": "r²SCAN", "starting_structure": "a guess, made by putting other elements into another crystal's structure, and relaxing or resizing it with learned potentials"}, "ground_state": {"method": "r²SCAN", "program": "our DFT code", "energy_above_hull_meV_per_atom": 5, "magnetic_order": "none"}, "notes_on_the_results": {"notes": ["VASP then ran HSE06 on eight of the defect's structures and on the perfect cell, with the atoms held. Those are the states that were stable in r²SCAN or might become so, and the hybrid hasn't tested any other charge. The valence-band top is the perfect cell's highest level, moved by r²SCAN's step from its k-point to the true top, and the gap of 4.8 eV is HSE06's by our DFT code.", "As the Fermi level rises through the gap, the defect's charge goes from +4 to +2, then 0, then −2. (+4/+2) lies 1.03 eV above the valence-band top and 3.78 eV below the conduction-band bottom. It takes more than one electron at once (negative U), and there the charge +3 lies 0.10 eV higher. (+2/0) lies 1.13 eV above the valence-band top and 3.68 eV below the conduction-band bottom. It takes more than one electron at once, but there the charge +1 lies 0.03 eV higher, so near that a negative U isn't shown. (0/−2) lies 2.87 eV above the valence-band top and 1.94 eV below the conduction-band bottom. It takes more than one electron at once (negative U), and there the charge −1 lies 0.67 eV higher.", "Counting from the valence-band top, the study from r²SCAN's energies, in the same gap, has (+4/+1) at 0.88 eV; (+1/0) at 1.14 eV; (0/−2) at 2.70 eV.", "At a charge of −2, it has 3 Ti at 2.05 to 2.08 Å, 3 O at 2.19 to 2.25 Å and 1 Lu at 2.27 Å, and one O atom has moved 0.8 Å away from it. At a charge of 0, it has 1 O at 1.50 Å, and one O atom has moved 0.7 Å away from it. At a charge of +2, it has 2 O at 1.45 to 1.52 Å. At a charge of +4, it has 2 O at 1.49 Å, and 2 O atoms have moved 0.7 Å off their sites.", "At a charge of +1, HSE06 leaves a force of 1.6 eV/Å, net of any in the perfect cell, on an atom of a localised state that misses being stable by 0.03 eV, so that state might gain up to some tenths of an eV by relaxing."], "on_the_method": {"known_error": "This sort of defect wasn't checked systematically, but donors' levels deeper than 0.1 eV were 0.3 eV from measured ones on average, and anion vacancies' 0.5 eV."}}, "run_times": {"this_property": ["Our DFT code, r²SCAN single point (34 atoms, 30 k-points): 36 s on 4 vCPUs (Intel Xeon).", "Our DFT code, HSE06 single point with band energies (34 atoms, 25 k-points, bands at 5 k-points): 3.6 min on 16 vCPUs (AMD EPYC).", "Our DFT code, r²SCAN single point with band energies (34 atoms, 54 k-points, bands at 4 k-points): 7 s on 16 vCPUs (AMD EPYC).", "Our DFT code, r²SCAN DFPT Γ-point phonons, permittivity and Born charges with their ground state (34 atoms, 30 k-points, further k-points of its own for the field's response): 2.1 min on 16 vCPUs (AMD EPYC).", "pydefect, finite-size charge corrections, 43 runs: 2 to 10 s each on 4 vCPUs, summing to 2.1 min.", "Its runs, timed or not, include those on the perfect crystal, and the semilocal search for the defect's structures."]}}